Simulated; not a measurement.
{"formula": "Ba4SnTe5", "space_group": "I4", "property": "electronic permittivity and Born charges", "method": {"name": "HSE06 perturbation theory, with the ions held, on the structure from r²SCAN+rVV10", "program": "dft", "known_error": "In our tests of HSE06 on 19 crystals without moments, the electronic permittivity was typically 2% from the measured one, and at worst 35% too low."}, "notes": ["The indices and the reflectance, at normal incidence, hold well below the gap and above the vibrations, and the polarisability is by Clausius and Mossotti's relation. A single permittivity is a mean over directions, and the single index and the reflectance follow from the mean electronic permittivity. The principal indices are listed lowest first, and the birefringence is their spread.", "Tensors have x along a and y in the plane of a and b, and a Born tensor is that of the atom at its site's listed position, with a row for each direction of the field. An element's sites are numbered in the structure's order.", "The structure's stability wasn't tested in HSE06.", "The values leave out spin–orbit coupling.", "The remaining notes are on the crystal's structure and ground state.", "The gap in r²SCAN+rVV10 is typically 20 to 30% too narrow, by our tests.", "With spin–orbit coupling a gap in r²SCAN+rVV10 is usually too narrow, so it needn't be nearer the real one than the gap without."], "caution": "Some of these results are doubtful; see the notes after them.", "values": {"electronic_permittivity": 6.43, "refractive_index": 2.54, "principal_refractive_indices": [2.492, 2.558, 2.558], "birefringence": 0.065, "reflectance_below_the_gap": 0.189, "electronic_polarisability_Å3_per_formula_unit": 63.7, "electronic_permittivity_tensor": [[6.54, 0, 0], [0, 6.54, 0], [0, 0, 6.21]], "born_charges_e": [{"site": "Ba", "mean": 2.52, "tensor": [[2.75, 0.11, -0.03], [0.09, 2.3, -0.05], [-0.1, -0.34, 2.52]]}, {"site": "Sn", "mean": 3.43, "tensor": [[3.88, -0.02, 0], [0.02, 3.88, 0], [0, 0, 2.52]]}, {"site": "Te1", "mean": -2.48, "tensor": [[-2.15, 0.04, 0], [-0.04, -2.15, 0], [0, 0, -3.16]]}, {"site": "Te2", "mean": -2.76, "tensor": [[-2.61, -0.28, -0.04], [-0.25, -3.3, -0.07], [-0.07, -0.23, -2.36]]}]}, "structure": {"cell": {"a": 10.909, "c": 6.965}, "sites": [["Ba", "8c", 0.098, 0.2999, 0], ["Sn", "2a", 0, 0, 0.471], ["Te", "2a", 0, 0, 0.0463], ["Te", "8c", 0.0964, 0.2888, 0.4989]], "relaxed_in": "r²SCAN+rVV10", "starting_structure": "a calculated one from the Alexandria database"}, "ground_state": {"method": "r²SCAN+rVV10", "program": "dft", "energy_above_hull_meV_per_atom": 34, "magnetic_order": "none"}, "notes_on_the_results": {"notes": ["Those differ slightly, which adds to the error of any difference between the runs, and can by itself fail a check.", "The field's k-mesh was a little too coarse. So HSE06's response is corrected by two thirds of the change that r²SCAN shows from that mesh to a converged one, since HSE06's electronic permittivity changed by about that share in our tests. Uncorrected, the mean electronic permittivity is 6.34."]}, "run_times": {"this_property": ["HSE06 single point (10 atoms, 3×3×3 k-mesh): 46 s on 16 vCPUs (Intel Xeon).", "HSE06 DFPT permittivity and Born charges with their ground state (10 atoms, 3×3×3 k-mesh): 13 min on 32 vCPUs (Intel Xeon).", "r²SCAN DFPT permittivity and Born charges with their ground state (10 atoms, 3×3×3 k-mesh): 2.0 min on 16 vCPUs (Intel Xeon).", "r²SCAN DFPT permittivity and Born charges with their ground state (10 atoms, 45 k-points, 6×6×6 k-mesh for the density and further k-points of its own for the field's response): 66 s on 16 vCPUs (AMD EPYC).", "Together these used 8.2 vCPU-hours."]}}